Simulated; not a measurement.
{"step": "Si• + H₂O → Si–OH + H", "site": "a dangling bond on Si, backed by two Si and one Ge", "place": "0.8 Å into the Si₀.₅Ge₀.₅ from interface 2, strained Si₀.₅Ge₀.₅(001) under SiO₂", "stack": "SiO₂ on strained Si₀.₅Ge₀.₅(001)", "series": ["a molecule that passivates one dangling bond and frees an H atom (at H110, a dangling bond on Si, backed by two Si and one Ge) in a stack of SiO₂ on strained Si₀.₅Ge₀.₅(001), by the molecule", "the step X• + H₂O → X–OH + H (X is the site's own atom), at the dangling bonds in a stack of SiO₂ on strained Si₀.₅Ge₀.₅(001)", "X• + H₂O → X–OH + H (X is the site's own atom), at the dangling bond that H110 leaves in a stack of SiO₂ on Si(001) (model 3), and in stacks of the same bonding, by the channel's share of Ge"], "model": "The clean cell has 208 atoms and is 10.9 × 10.9 Å in the plane. It repeats 18 Å of Si₀.₅Ge₀.₅ and 12 Å of amorphous SiO₂, with no vacuum. In the plane the Si₀.₅Ge₀.₅ has r²SCAN's lattice constant of Si (a = 5.444 Å). The alloy is ordered, but its atoms that bond to the film's anions are all Si, and so are those that bear H. Its band edges are those of a 16-atom cell, which in r²SCAN lay within 0.06 eV (about 10% of the gap) of the mean of six random 64-atom ones. The film is one small, fully bonded network of about 2.2 g/cm³, which stands in for the glass. The channel's atoms with one, two and three bonds to O number 2, 5 and 2 at interface 1, and 2, 5 and 0 at interface 2. The cell has the bonds of a model of SiO₂ on Si(001). That is one of 48 networks that were annealed by switching bonds under a model of springs, with six H atoms on chosen sorts of site. The learned potential PET-MAD relaxed the lowest, and r²SCAN chose among eight for a low energy, a clean gap, a small field in the channel and a usual density. The cell was aged until 47 anneals and pushes with PET-MAD proposed nothing that r²SCAN put 0.01 eV lower. r²SCAN then relaxed its atoms and its period. A real interface has many local structures, and this is only one. The disorder of so small a cell leaves a built-in field of about 0.5 V/nm in the film, in HSE06, which shifts its levels with depth.", "method": "Plane-wave PAW DFT in our DFT code, with waves that fade out about a cutoff of 510 eV and end at 561, the one k-point (¼, ¼, ¼) and 0.01 eV of Gaussian smearing. A model of springs sketched routes for this step, with its possible partners and the sides from which they meet. PET-MAD and another learned potential followed those, and proposed 6 routes. The meta-GGA r²SCAN took a single point at each one's top, and relaxed the ends of the lowest 2, with all atoms free in a fixed lattice. It ran a climbing-image nudged elastic band of five inner images on 2 of them, and the one with about the lowest top is given, with a preference for the named bonds and for low ends. The screened hybrid HSE06 then relaxed that route's ends and band again. The values in the double range-separated hybrid HISS and the long-range corrected hybrid LC-ωPBE are single points on HSE06's structures. The values in r²SCAN+rVV10 and the GGA RPBE are single points on r²SCAN's structures. The periodic images of each stage's fitted dipole are removed by this study's own model of layered dielectrics. Every functional's start, top and end were solved with a search for lower electronic states. This is one step at one site of one model, and another mechanism can be lower. The energies have no vibrations, tunnelling or temperature.", "known_errors": "Against 10 measured activation energies of H₂'s reaction with dangling bonds and of the H's loss, with zero-point terms, HSE06 was 0.35 eV off on average (16% of their size). That missed our marks, but beat predicting no change between like cases. The others' mean misses were: HISS 0.36 eV (17%), r²SCAN 0.39 eV (18%). At the Si and Ge of a channel, its barriers counted from H₂ in the gas were on average 0.33 eV too low (21%), and its energies to free an H atom 0.48 eV too high (18%). Some of the measured barriers count from H₂ dissolved in the oxide, which could move that first error by 0.1 eV (6%) either way. Those are all in Si, SiGe, SiC or SiO₂, and no other material's, passivant's or step's energy was checked. In 162 cases drawn at random, a wider search from another seed found a top over 0.1 eV lower in r²SCAN for 11, by up to 1.05 eV (65% of its barrier). In 124 cases, VASP's r²SCAN barrier on the same structures differed by 0.01 eV on average (0.9%). A site alone was relaxed once from the clean stack's structure, with no search for lower forms. ", "notes": ["In HSE06 the step between the relaxed ends differs from its name, as Si7–Ge15 also breaks.", "In HSE06 and r²SCAN the H that is given off ends bonded to Si7, and not as a free atom.", "In HSE06 the program warned that an end may lie above its minimum, which would make the barrier from it too low.", "The two paths differ in whether Si7–Ge15 changes, so some of the functionals' spread may come from that."], "conventions": "The reaction energy is the end's less the start's. Each is this route's own local minimum, with the reactants or the products side by side, and their lowest form can lie well under it. Atoms keep their numbers in the clean stack, but for added ones and the site's own H, which follow those, and z runs across the layers. Each near atom is given in one periodic image, so a bond may cross the cell's edge. An IAO charge is an atom's charge in our DFT code's intrinsic atomic orbitals.", "bonds_in_HSE06": {"broken": ["Si7–Ge15", "O209–H211"], "formed": ["Si7–O209", "Si7–H211"]}, "barrier_eV": {"HSE06": 1.14, "HISS": 1.22, "LC-ωPBE": 1.11, "r²SCAN": 1.04, "r²SCAN+rVV10": 1.04, "RPBE": 1.04}, "reverse_barrier_eV": {"HSE06": 1.58, "HISS": 1.68, "LC-ωPBE": 1.52, "r²SCAN": 1.65, "r²SCAN+rVV10": 1.63, "RPBE": 1.6}, "reaction_energy_eV": {"HSE06": -0.44, "HISS": -0.45, "LC-ωPBE": -0.42, "r²SCAN": -0.6, "r²SCAN+rVV10": -0.6, "RPBE": -0.55}, "eV over the neutral dangling bond alone and H₂O in the gas": {"start": {"HSE06": 0.29, "HISS": 0.28, "LC-ωPBE": 0.34, "r²SCAN": 0.08, "r²SCAN+rVV10": -0.13, "RPBE": 0.69}, "top": {"HSE06": 1.42, "HISS": 1.5, "LC-ωPBE": 1.45, "r²SCAN": 1.12, "r²SCAN+rVV10": 0.91, "RPBE": 1.74}, "end": {"HSE06": -0.15, "HISS": -0.18, "LC-ωPBE": -0.07, "r²SCAN": -0.53, "r²SCAN+rVV10": -0.73, "RPBE": 0.14}}, "agreement_of_the_functionals": {"spread_of_the_barrier": "0.18 eV, or 16% of HSE06's barrier", "all_give_the_reaction_energy_one_sign": true}, "paths": {"HSE06": {"distance_along_it_angstrom": [0.0, 0.67, 1.54, 1.7, 2.29, 3.33, 3.77], "uncorrected_energy_eV": [0.0, 0.0, -0.03, 0.01, 1.13, -0.41, -0.45], "lengths_angstrom": {"Si7–Ge15": [2.37, 2.36, 2.35, 2.34, 2.39, 2.72, 2.79], "Si7–O209": [2.45, 2.18, 1.96, 1.96, 1.77, 1.67, 1.66], "Si7–H211": [2.75, 2.6, 2.45, 2.37, 1.86, 1.52, 1.51], "O209–H211": [0.96, 0.97, 0.98, 0.98, 1.34, 2.43, 2.47]}}, "r²SCAN": {"distance_along_it_angstrom": [0.0, 0.71, 1.47, 2.13, 2.65, 3.12, 3.71], "uncorrected_energy_eV": [0.0, 0.02, 0.03, 1.04, 0.23, -0.52, -0.61], "lengths_angstrom": {"Si7–O209": [2.51, 2.24, 1.98, 1.79, 1.69, 1.68, 1.67], "Si7–H211": [2.77, 2.62, 2.43, 1.86, 1.62, 1.52, 1.52], "O209–H211": [0.97, 0.97, 0.98, 1.33, 1.92, 2.38, 2.44]}}}, "hydrogen's_vibrations_in_r²SCAN": {"moving_atoms_with_all_others_held": ["H211"], "harmonic_modes_per_cm": {"start": [601, 1105, 3625], "top": ["1231i", 600, 1048], "end": [641, 812, 1971]}, "zero_point_energy_to_add_eV": {"barrier": {"H": -0.228, "D": -0.161}, "reverse_barrier": {"H": -0.11, "D": -0.078}, "reaction_energy": {"H": -0.118, "D": -0.084}}}, "rates": {"about": "Estimates as (kT/h) exp(−barrier/kT), with any zero-point term above, and with no entropy or tunnelling. They are for atoms that already lie as at that end, so the supply of a reactant isn't in them. A barrier under 0.15 eV has none, nor has a path with no top between its ends, or an end that is held or that lies over a dip. The isotope ratio is from the harmonic partition functions of the modes above. An error of 0.1 eV is a factor of 18 at 125 °C, and of 6 at 400 °C.", "forward at 125 °C": {"log10_per_second": {"HSE06": 1.4, "HISS": 0.4, "LC-ωPBE": 1.8, "r²SCAN": 2.6, "r²SCAN+rVV10": 2.6, "RPBE": 2.6}, "spread_in_decades": 2.2, "rate_over_that_with_D_for_every_moving_H": 7.0}, "forward at 400 °C": {"log10_per_second": {"HSE06": 6.3, "HISS": 5.7, "LC-ωPBE": 6.5, "r²SCAN": 7.1, "r²SCAN+rVV10": 7.1, "RPBE": 7.1}, "spread_in_decades": 1.4, "rate_over_that_with_D_for_every_moving_H": 3.2}, "reverse at 125 °C": {"log10_per_second": {"HSE06": -5.7, "HISS": -7.0, "LC-ωPBE": -4.9, "r²SCAN": -6.6, "r²SCAN+rVV10": -6.3, "RPBE": -5.9}, "spread_in_decades": 2.1, "rate_over_that_with_D_for_every_moving_H": 2.6}, "reverse at 400 °C": {"log10_per_second": {"HSE06": 2.1, "HISS": 1.4, "LC-ωPBE": 2.6, "r²SCAN": 1.6, "r²SCAN+rVV10": 1.8, "RPBE": 2.0}, "spread_in_decades": 1.2, "rate_over_that_with_D_for_every_moving_H": 1.9}}, "electrons_in_HSE06": {"gap of Si₀.₅Ge₀.₅, eV": 0.74, "start": {"iao_charges": {"O209": -0.72, "H210": 0.39, "H211": 0.4, "Si7": 0.06}, "hirshfeld_spins": {"Si7": 0.44, "O209": 0.08}, "localised orbitals over the valence edge of Si₀.₅Ge₀.₅": [{"eV": 0.12, "spin": "up", "filling": 1.0, "largest_shares": {"Si7": 0.36, "O209": 0.07, "Si16": 0.07}}]}, "top": {"iao_charges": {"O209": -0.72, "H210": 0.41, "H211": 0.14, "Si7": 0.39}, "hirshfeld_spins": {"H211": 0.23, "O209": 0.19, "Si7": 0.15, "Si8": 0.05}, "localised orbitals over the valence edge of Si₀.₅Ge₀.₅": [{"eV": -0.03, "spin": "up", "filling": 1.0, "largest_shares": {"H211": 0.27, "O209": 0.11, "Si7": 0.08, "Ge15": 0.04}}]}, "end": {"iao_charges": {"O209": -0.82, "H210": 0.4, "H211": -0.15, "Si7": 0.57}, "hirshfeld_spins": {"Ge15": 0.3, "Si16": 0.08, "Si7": 0.07, "Si4": 0.06}, "localised orbitals over the valence edge of Si₀.₅Ge₀.₅": [{"eV": 0.49, "spin": "down", "filling": 0.0, "largest_shares": {"Ge15": 0.26, "Si16": 0.07, "Si7": 0.06, "Si4": 0.06}}]}}, "ends_in_HSE06": {"start": [{"atom": "O209", "bonds_angstrom": {"H211": 0.964, "H210": 0.966}, "bond_angles_degrees": [104.7]}, {"atom": "H210", "bonds_angstrom": {"O209": 0.966}}, {"atom": "H211", "bonds_angstrom": {"O209": 0.964}}, {"atom": "Si7", "bonds_angstrom": {"Si16": 2.333, "Ge15": 2.37, "Si8": 2.376}, "bond_angles_degrees": [107.6, 109.8, 113.5]}], "end": [{"atom": "O209", "bonds_angstrom": {"H210": 0.962, "Si7": 1.665}, "bond_angles_degrees": [112.4]}, {"atom": "H210", "bonds_angstrom": {"O209": 0.962}}, {"atom": "H211", "bonds_angstrom": {"Si7": 1.513}}, {"atom": "Si7", "bonds_angstrom": {"H211": 1.513, "O209": 1.665, "Si8": 2.358, "Si16": 2.412}, "bond_angles_degrees": [83.8, 86.7, 101.8, 108.2, 116.7, 135.0]}]}, "near_atoms_in_HSE06_angstrom": {"start": {"H211": [-0.15, 0.55, -1.04], "O209": [-1.07, 0.68, -0.82], "H210": [-1.24, 1.61, -1.02], "Si7": [-0.89, 0.32, 1.59], "O146": [1.1, -1.15, -1.58], "Si8": [0.7, 2.08, 1.52], "O185": [0.91, 2.57, -0.08], "O186": [-1.45, -1.95, -1.5], "Si139": [2.41, -1.67, -0.75], "Si16": [-0.15, -1.57, 2.75], "Si116": [-0.08, -2.02, -2.32], "O156": [1.87, -2.74, 0.31], "O160": [3.26, -0.5, -0.03], "Si128": [-3.02, -1.74, -1.23], "O175": [-3.29, -1.78, 0.37], "Si6": [0.96, -3.28, 1.56], "Ge11": [2.58, 1.18, 2.69], "O159": [-1.09, 1.25, -3.73], "O170": [-2.14, 3.01, -1.92], "O167": [-3.63, -0.36, -1.84], "O194": [-0.33, -1.32, -3.77], "Ge15": [-2.85, 1.17, 2.62], "Ge24": [1.26, -0.26, 4.14], "Si140": [-2.2, 2.4, -3.45], "O155": [-1.8, 4.61, 0.15], "Si120": [-2.9, 3.96, -0.83], "O161": [-3.94, 3.02, -0.01]}, "top, those over 0.1 Å from the start": {"H211": [0.0, 0.0, 0.0], "O209": [-1.28, 0.38, -0.16], "H210": [-1.24, 1.25, -0.59], "O146": [1.2, -1.2, -1.68], "O159": [-1.08, 1.16, -3.65], "O170": [-2.1, 2.92, -1.85], "O194": [-0.28, -1.38, -3.83]}, "end, those over 0.1 Å from the start": {"H211": [0.56, -0.32, 0.46], "O209": [-1.69, 0.59, 0.0], "H210": [-1.25, 0.88, -0.81], "Si7": [-0.61, 0.27, 1.22], "O146": [1.27, -1.2, -1.75], "Si8": [0.75, 2.18, 1.52], "O186": [-1.34, -1.8, -1.48], "O159": [-1.07, 1.17, -3.64]}}, "other_routes_in_r²SCAN": ["Its top lies 0.05 eV under the given one's, and in it Si7–O209 doesn't change as named."], "run_times": ["r²SCAN relaxation in our DFT code (208 atoms): 57 s on 16 vCPUs (AMD EPYC).", "r²SCAN single point with a search for lower states in our DFT code, 5 runs (207 to 210 atoms): 113 to 382 s each on 16 vCPUs (AMD EPYC, AMD EPYC 9755, Intel Xeon).", "sketches of the reaction's routes from a model of springs: 4 s on 2 vCPUs (AMD EPYC).", "searches for saddles and their ends with a learned potential, and not DFT (210 atoms): 62 s on one shared H100.", "r²SCAN single point in our DFT code, 6 runs (210 atoms): 77 to 225 s each on 16 vCPUs (AMD EPYC, AMD EPYC 9755, Intel Xeon).", "r²SCAN relaxation of a reaction's end in our DFT code, 13 runs (207 to 210 atoms): 128 to 918 s each on 16 vCPUs (AMD EPYC, AMD EPYC 9755, AMD EPYC 9R45, Intel Xeon, Intel Xeon 6975P-C).", "search of the reaction's routes with the learned potential PET-MAD (210 atoms): 657 s on 16 vCPUs (AMD EPYC).", "r²SCAN elastic band in our DFT code (210 atoms): 2,940 s on 32 vCPUs (AMD EPYC 9755).", "r²SCAN elastic band in our DFT code (210 atoms): 112 s on one H100.", "HSE06 relaxation in our DFT code (208 atoms): 292 s on 16 vCPUs (AMD EPYC).", "HSE06 single point with a search for lower states in our DFT code, 2 runs (207 to 208 atoms): 30 to 31 s each on one H200.", "HSE06 relaxation of a reaction's end in our DFT code, 2 runs (210 atoms): 444 to 4,237 s each on 16 vCPUs (AMD EPYC, Intel Xeon).", "HSE06 elastic band in our DFT code (210 atoms): 245 s on one H100.", "HSE06 single point with a search for lower states in our DFT code (210 atoms): 986 s on 32 vCPUs (AMD EPYC 9755).", "HSE06 single point with a search for lower states in our DFT code, 2 runs (210 atoms): 37 to 54 s each on one H100.", "HSE06 relaxation of a reaction's end in our DFT code (207 atoms): 20 s on one H200.", "HISS single point with a search for lower states in our DFT code, 4 runs (208 to 210 atoms): 47 to 69 s each on one H100.", "HISS single point with a search for lower states in our DFT code (207 atoms): 46 s on one H200.", "RPBE single point with a search for lower states in our DFT code, 5 runs (207 to 210 atoms): 84 to 426 s each on 16 vCPUs (AMD EPYC, Intel Xeon).", "r²SCAN+rVV10 single point with a search for lower states in our DFT code, 5 runs (207 to 210 atoms): 103 to 501 s each on 16 vCPUs (AMD EPYC, Intel Xeon).", "LC-ωPBE single point with a search for lower states in our DFT code, 3 runs (210 atoms): 79 to 123 s each on one H100.", "LC-ωPBE single point with a search for lower states in our DFT code, 2 runs (207 to 208 atoms): 62 to 67 s each on one H200.", "r²SCAN displacements of hydrogen in our DFT code, 3 runs (210 atoms): 401 to 800 s each on 16 vCPUs (AMD EPYC, Intel Xeon)."]}